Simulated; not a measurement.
{"series": "The cleavage of Co2Si-type Rh2Si", "what_changes": "the plane", "about": "These values are gathered from the members' own records, and the series may have further members that aren't given here. A pair of members is compared in the methods that have both. The methods disagree on it if two put it in opposite orders, each by more than any stated margin, and it's otherwise too close to tell if one is within that margin. Signs are counted likewise. A percentage is null where the mean size is within the margin. Agreement between methods doesn't show that they're right.", "quantities": [{"quantity": "the lowest relaxed work of separation, in J/m²", "methods_and_checks": ["The work of separation is the energy to part the crystal at a cut, per unit area, and so is the sum of the two new faces' energies. The rigid one moves the two sides apart with no atom relaxed, and the traction is its slope with the opening. r²SCAN relaxed a member in VASP 6.6.1 (a patched build), and any other functional is a single point on its structures, strained to its own lattice but for HSE06 and r²SCAN+rVV10. The main method missed its check against published measurements, most of them taken from abstracts or at second hand: Griffith's toughness was off by 64% (1.3 MPa√m) at the median of 12 measured planes of metallic crystals, and too low in 9, as plastic flow adds to the real one, and the order was right in 60% of the pairs whose measurements differ by over 30%. The plane of lowest toughness was one that is seen to cleave most readily in 36 of 47 crystals."], "members": [{"member": "(0 0 1)", "note": "No wider cell was searched. From either of two starts, a single point for PBEsol's value kept under half the moments of the state that it repeats, so it may be another magnetic state's. From either of two starts, a single point for RPBE's value kept under half the moments of the state that it repeats, so it may be another magnetic state's. r²SCAN gave the host's atoms at the faces moments of up to 0.31 μB, though the crystal isn't a magnet. It tends to overstate metals' magnetism.", "r2SCAN": 4.51, "PBEsol": 5.04, "RPBE": 3.67, "r2SCAN+rVV10": 5.23}, {"member": "(1 0 0)", "note": "No wider cell was searched.", "r2SCAN": 4.53, "PBEsol": 4.94, "RPBE": 3.73, "r2SCAN+rVV10": 5.23}], "agreement": {"margin": 0.03, "all methods": {"on_each_member's_sign": {"agree": 2, "disagree": 0}, "on_each_pair's_order": {"agree": 0, "disagree": 1}}, "PBEsol against r2SCAN": {"on_each_member's_sign": {"agree": 2, "disagree": 0}, "on_each_pair's_order": {"agree": 0, "disagree": 0, "too_close_to_tell": 1}, "mean_difference": 0.47, "mean_absolute_difference_as_percent_of_the_mean_size": 10.4, "mean_absolute_difference_in_changes_between_members_as_percent_of_their_mean_size": null}, "RPBE against r2SCAN": {"on_each_member's_sign": {"agree": 2, "disagree": 0}, "on_each_pair's_order": {"agree": 0, "disagree": 0, "too_close_to_tell": 1}, "mean_difference": -0.82, "mean_absolute_difference_as_percent_of_the_mean_size": 18.1, "mean_absolute_difference_in_changes_between_members_as_percent_of_their_mean_size": null}, "r2SCAN+rVV10 against r2SCAN": {"on_each_member's_sign": {"agree": 2, "disagree": 0}, "on_each_pair's_order": {"agree": 0, "disagree": 0, "too_close_to_tell": 1}, "mean_difference": 0.71, "mean_absolute_difference_as_percent_of_the_mean_size": 15.7, "mean_absolute_difference_in_changes_between_members_as_percent_of_their_mean_size": null}}}, {"quantity": "the rigid work of separation, in J/m²", "methods_and_checks": ["The work of separation is the energy to part the crystal at a cut, per unit area, and so is the sum of the two new faces' energies. The rigid one moves the two sides apart with no atom relaxed, and the traction is its slope with the opening. r²SCAN relaxed a member in VASP 6.6.1 (a patched build), and any other functional is a single point on its structures, strained to its own lattice but for HSE06 and r²SCAN+rVV10. The main method missed its check against published measurements, most of them taken from abstracts or at second hand: Griffith's toughness was off by 64% (1.3 MPa√m) at the median of 12 measured planes of metallic crystals, and too low in 9, as plastic flow adds to the real one, and the order was right in 60% of the pairs whose measurements differ by over 30%. The plane of lowest toughness was one that is seen to cleave most readily in 36 of 47 crystals."], "members": [{"member": "(0 0 1)", "note": "No wider cell was searched. From either of two starts, a single point for PBEsol's value kept under half the moments of the state that it repeats, so it may be another magnetic state's. From either of two starts, a single point for RPBE's value kept under half the moments of the state that it repeats, so it may be another magnetic state's. r²SCAN gave the host's atoms at the faces moments of up to 0.31 μB, though the crystal isn't a magnet. It tends to overstate metals' magnetism.", "r2SCAN": 4.76, "PBEsol": 5.24, "RPBE": 3.92, "r2SCAN+rVV10": 5.49}, {"member": "(1 0 0)", "note": "No wider cell was searched.", "r2SCAN": 5.01, "PBEsol": 5.39, "RPBE": 4.13, "r2SCAN+rVV10": 5.73}], "agreement": {"margin": 0.03, "all methods": {"on_each_member's_sign": {"agree": 2, "disagree": 0}, "on_each_pair's_order": {"agree": 1, "disagree": 0}}, "PBEsol against r2SCAN": {"on_each_member's_sign": {"agree": 2, "disagree": 0}, "on_each_pair's_order": {"agree": 1, "disagree": 0}, "mean_difference": 0.43, "mean_absolute_difference_as_percent_of_the_mean_size": 8.8, "mean_absolute_difference_in_changes_between_members_as_percent_of_their_mean_size": 40.0}, "RPBE against r2SCAN": {"on_each_member's_sign": {"agree": 2, "disagree": 0}, "on_each_pair's_order": {"agree": 1, "disagree": 0}, "mean_difference": -0.86, "mean_absolute_difference_as_percent_of_the_mean_size": 17.6, "mean_absolute_difference_in_changes_between_members_as_percent_of_their_mean_size": 16.0}, "r2SCAN+rVV10 against r2SCAN": {"on_each_member's_sign": {"agree": 2, "disagree": 0}, "on_each_pair's_order": {"agree": 1, "disagree": 0}, "mean_difference": 0.725, "mean_absolute_difference_as_percent_of_the_mean_size": 14.8, "mean_absolute_difference_in_changes_between_members_as_percent_of_their_mean_size": 4.0}}}, {"quantity": "the peak of the rigid traction, in GPa", "methods_and_checks": ["The work of separation is the energy to part the crystal at a cut, per unit area, and so is the sum of the two new faces' energies. The rigid one moves the two sides apart with no atom relaxed, and the traction is its slope with the opening. r²SCAN relaxed a member in VASP 6.6.1 (a patched build), and any other functional is a single point on its structures, strained to its own lattice but for HSE06 and r²SCAN+rVV10. The main method missed its check against published measurements, most of them taken from abstracts or at second hand: Griffith's toughness was off by 64% (1.3 MPa√m) at the median of 12 measured planes of metallic crystals, and too low in 9, as plastic flow adds to the real one, and the order was right in 60% of the pairs whose measurements differ by over 30%. The plane of lowest toughness was one that is seen to cleave most readily in 36 of 47 crystals."], "members": [{"member": "(0 0 1)", "note": "No wider cell was searched. From either of two starts, a single point for PBEsol's value kept under half the moments of the state that it repeats, so it may be another magnetic state's. From either of two starts, a single point for RPBE's value kept under half the moments of the state that it repeats, so it may be another magnetic state's. r²SCAN gave the host's atoms at the faces moments of up to 0.31 μB, though the crystal isn't a magnet. It tends to overstate metals' magnetism.", "r2SCAN": 29.0, "PBEsol": 32.0, "RPBE": 25.7, "r2SCAN+rVV10": 30.9}, {"member": "(1 0 0)", "note": "No wider cell was searched.", "r2SCAN": 29.9, "PBEsol": 32.8, "RPBE": 26.4, "r2SCAN+rVV10": 31.8}], "agreement": {"margin": 0.3, "all methods": {"on_each_member's_sign": {"agree": 2, "disagree": 0}, "on_each_pair's_order": {"agree": 1, "disagree": 0}}, "PBEsol against r2SCAN": {"on_each_member's_sign": {"agree": 2, "disagree": 0}, "on_each_pair's_order": {"agree": 1, "disagree": 0}, "mean_difference": 2.95, "mean_absolute_difference_as_percent_of_the_mean_size": 10.0, "mean_absolute_difference_in_changes_between_members_as_percent_of_their_mean_size": 11.1}, "RPBE against r2SCAN": {"on_each_member's_sign": {"agree": 2, "disagree": 0}, "on_each_pair's_order": {"agree": 1, "disagree": 0}, "mean_difference": -3.4, "mean_absolute_difference_as_percent_of_the_mean_size": 11.5, "mean_absolute_difference_in_changes_between_members_as_percent_of_their_mean_size": 22.2}, "r2SCAN+rVV10 against r2SCAN": {"on_each_member's_sign": {"agree": 2, "disagree": 0}, "on_each_pair's_order": {"agree": 1, "disagree": 0}, "mean_difference": 1.9, "mean_absolute_difference_as_percent_of_the_mean_size": 6.5, "mean_absolute_difference_in_changes_between_members_as_percent_of_their_mean_size": 0.0}}}, {"quantity": "Griffith's toughness at its least, in MPa√m", "methods_and_checks": ["The work of separation is the energy to part the crystal at a cut, per unit area, and so is the sum of the two new faces' energies. The rigid one moves the two sides apart with no atom relaxed, and the traction is its slope with the opening. r²SCAN relaxed a member in VASP 6.6.1 (a patched build), and any other functional is a single point on its structures, strained to its own lattice but for HSE06 and r²SCAN+rVV10. The main method missed its check against published measurements, most of them taken from abstracts or at second hand: Griffith's toughness was off by 64% (1.3 MPa√m) at the median of 12 measured planes of metallic crystals, and too low in 9, as plastic flow adds to the real one, and the order was right in 60% of the pairs whose measurements differ by over 30%. The plane of lowest toughness was one that is seen to cleave most readily in 36 of 47 crystals."], "members": [{"member": "(0 0 1)", "note": "No wider cell was searched. From either of two starts, a single point for PBEsol's value kept under half the moments of the state that it repeats, so it may be another magnetic state's. From either of two starts, a single point for RPBE's value kept under half the moments of the state that it repeats, so it may be another magnetic state's. r²SCAN gave the host's atoms at the faces moments of up to 0.31 μB, though the crystal isn't a magnet. It tends to overstate metals' magnetism.", "r2SCAN": 0.97}, {"member": "(1 0 0)", "note": "No wider cell was searched.", "r2SCAN": 0.88}]}]}